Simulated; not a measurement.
{"formula": "EuC2", "space_group": "C2/c", "property": "altermagnetism and spin splitting", "method": {"name": "r²SCAN", "program": "dft", "known_error": "Its classing of a given order agreed with a second analysis for all 137 antiferromagnets in our tests, so it is as sure as the calculated order and structure."}, "notes": ["These values belong to the calculated collinear order, which may well not be the real one, and another order would have others.", "The remaining notes are on the crystal's structure and ground state.", "A real form can lie above another if it is made at high pressure or temperature. DFT can also misrank two forms, as r²SCAN puts rutile above anatase, and hcp Co above bcc.", "r²SCAN puts Eu's filled 4f levels too high, which narrows the gap of a compound of divalent Eu or closes it, and its volume can be 5% too small. It also binds trivalent Eu too weakly, by about 0.6 eV for each Eu atom beyond its usual error, in our test against measurement.", "r²SCAN can choose the wrong magnetic order in a metal."], "caution": "The crystal's structure or ground state is in some doubt; see the notes after the results.", "values": {"is_altermagnet": false, "largest_spin_moment_within_a_sphere_μB": 6.58}, "structure": {"cell": {"a": 6.771, "b": 4.286, "c": 7.259, "beta": 105.57}, "sites": [["Eu", "4e", 0, 0.1812, 0.25], ["C", "8f", 0.2107, 0.361, 0.9451]], "relaxed_in": "r²SCAN", "starting_structure": "a calculated one from the Materials Project"}, "ground_state": {"method": "r²SCAN", "program": "dft", "energy_above_hull_meV_per_atom": 44, "magnetic_order": "antiferromagnetic", "kind_of_order_is_decided_in_this_method": false}, "notes_on_the_results": {"notes": ["In the calculated order, spins are opposed in half of the Eu–Eu pairs at 3.95 Å and in none at 4.01 Å. The real crystal's pattern can be another.", "It isn't an altermagnet, since a translation takes one spin's atoms to the other's, which makes the two spins' bands the same at every k-point. None of the orders that were searched is one.", "The remaining notes are on the crystal's structure and ground state.", "Another structure of this formula, one from the Materials Project in space group I4/mmm, lies 7 meV per atom below the crystal.", "The magnetic order is undecided, since the lowest states are too close to rank with confidence.", "In its magnetic order, a distortion strains the crystal by up to 0.6% and shifts atoms by up to 0.02 Å, which is averaged out in the structure that is given."]}}